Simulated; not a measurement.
{"formula": "Ag2CoI4", "space_group": "I-42m", "property": "band gap", "method": {"name": "HSE06, without phonons or spin–orbit coupling, but for the values that name the coupling", "program": "dft", "known_error": "In our tests on 44 magnetic insulators of 3d metals, HSE06 missed the measured gap, mostly an edge of absorption, by 0.7 eV on average, and was usually too wide."}, "notes": ["Whether the gap is direct is judged in the zone of the magnetic cell, which is twice as large as the crystal's primitive cell and folds its bands.", "Excitations within a partly filled d shell can absorb light far below this gap.", "That is with the moments along c, and is only an estimate, since a magnet's band edges may be other states in the two methods.", "The remaining notes are on the crystal's structure and ground state.", "r²SCAN+U+rVV10 can choose the wrong magnetic order, or give one to a crystal that really has none."], "values": {"band_gap_eV": 2.89, "gap_type": "indirect", "least_direct_gap_eV": 2.96, "band_gap_with_spin_orbit_eV": 2.67, "sizes_of_the_largest_moments_within_atomic_spheres_μB": {"Co": 2.61}}, "structure": {"cell": {"a": 6.392, "c": 12.023}, "sites": [["Ag", "4d", 0, 0.5, 0.25], ["Co", "2a", 0, 0, 0], ["I", "8i", 0.2494, 0.2494, 0.1105]], "relaxed_in": "r²SCAN+U+rVV10 (U = 2.3 eV on Co)", "starting_structure": "a calculated one, made by putting other elements into a structure from the Materials Project or the Crystallography Open Database and relaxing it with the learned potential PET-OMat"}, "ground_state": {"method": "r²SCAN+U+rVV10", "program": "dft", "energy_above_hull_meV_per_atom": 10, "band_gap_eV": 2.02, "band_gap_with_spin_orbit_eV": 1.8, "magnetic_order": "antiferromagnetic"}, "notes_on_the_results": {"notes": ["The gap with spin–orbit coupling is HSE06's, less the 0.22 eV that the coupling takes from the gap in r²SCAN+U+rVV10 on this structure."]}, "run_times": {"this_property": ["HSE06 single point with band energies (14 atoms, 18 k-points, bands at 6 k-points, spin-polarised): 2.7 min on 16 vCPUs (Intel Xeon)."]}}